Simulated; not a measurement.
{"compound": "Os(tfac)2(CO)2", "formula": "C12H8F6O6Os", "g_per_mol": 552.4, "ligands_with_charges_guessed_from_their_bond_lengths": {"tfac": "CC(=O)C=C([O-])C(F)(F)F, bound by 2 O in the start", "CO": "[C-]#[O+], bound by 1 C in the start"}, "crystal": "This packing is hypothetical. The start is the measured structure of Ru(tfac)2(CO)2 (at 295 K, Lai et al., 2003, doi:10.1039/b300517h; COD 7204598), with its Ru replaced by Os. A real crystal of the compound, if there is one, may pack or join in another way, which would probably make it less volatile. Some of its sites were disordered, and only one of each was kept. As it's used here, it's in P-1 and is made of molecules, with 2 C12H8F6O6Os in a primitive cell.", "method": "Plane-wave PAW DFT in VASP 6.6.1, at 520 eV, without spin–orbit coupling. rev-vdW-DF2 relaxed the crystal, with its cell and in its starting symmetry unless a mode at Γ proved clearly unstable, and the free molecule. r²SCAN-D4, r²SCAN+rVV10 and, in all but the dearest crystals, PBE0-D4 are single points on those structures. The compound is taken to stay this crystal and to evaporate whole: melting, other crystal forms, the loss of a ligand and decomposition weren't calculated, so a value doesn't show that it can be sublimed. Each molecule is in a cube that keeps it over 9 Å from its images, with a dipole correction. The crystal's k-mesh is 2×2×2 for its energies, in a primitive cell of 7.7×9.2×12.1 Å. PBE0's exact exchange is cut off at 7 Å in both phases. No larger or smaller molecule was tried in the vapour. Every method shares rev-vdW-DF2's harmonic vibrations. The crystal has no thermal expansion or disorder, which overstates the entropy of sublimation and the pressure. The gas is ideal, with one conformer and any mirror image. Above its melting point the real pressure is the liquid's, which is lower. The vibrations come from finite differences, of 0.007 Å in the gas and 0.007 Å in the crystal, in a cell of 132 atoms at one k-point, with Phonopy and no dipole–dipole correction. Imaginary modes count as real, and none as under 8 cm⁻¹. By our own approximation, each group that can turn has a weak further spring, so that its entropy tends to a free rotor's and doesn't grow without limit.", "known_errors": ["In a check against measurements, rev-vdW-DF2 met our marks for enthalpies and temperatures, but missed our mark for changes between like compounds. They're mostly halides, carbonyls, cyclopentadienyls and β-diketonates, with no amide or alkoxide. Some vibrations, single points and gases' shapes were redone after its first scores.", "On 69 measured crystals the enthalpy's mean error was 13% in rev-vdW-DF2, 13% in r²SCAN-D4, 19% in r²SCAN+rVV10 and 11% in PBE0-D4, with biases of +8%, +3%, +17% and +3%. Part of that is the measurements', as two of one compound differ by 13% on average, in the 39 that have several. In rev-vdW-DF2 the change between 92 like pairs was off by 14 kJ/mol (81% of its mean size), with the right sign in 40 of the 53 changes of 10 kJ/mol or more.", "On 29, the kelvins at which a measured pressure is reached were off by 8%, 12%, 8% and 12%, in that order of methods, and the pressures by a mean 1.0, 1.6, 1.0 and 1.7 powers of ten. For the 16 metal-organics, hypothetical packings included, log10 of the calculated pressure over the measured one averaged +1.2, +1.9, +0.1 and +2.4, and 9 M(acac)3's entropies of sublimation were 12 to 20% too high, which r²SCAN+rVV10's high enthalpies offset.", "Hypothetical packings were off by 24% in 25 enthalpies and 15% in 6 temperatures, in rev-vdW-DF2. The worst temperature, ZrBr4's, was off by -44%.", "A second DFT program, our DFT code, repeated 44 early crystals' static energies on the same structures. It differed by a mean 1.5% in r²SCAN+rVV10, but was always lower in rev-vdW-DF2: by 4 to 7% for compounds with carbon, and by up to 18% for halides.", "In small crystals, 680 eV (six tested) or finer grids (five) moved the static energies by 0.6% at most. Another 3 Å on the least vacuum and the mesh's least repeat (eleven) moved them by up to 0.3%, or 2% in SbI3. A larger cell for the vibrations moved six crystals' entropies by up to 1.6%, and their lowest optical modes by up to 7%, but in 39 whose first cell had forces of over 0.04 eV/Å it moved the entropy by up to 6%, and in 17 of those a low mode by 10 to 58%. ", "For a random 30 early molecules of over 35 atoms, a longer search of the gas's shapes, from another seed, gained at most 0.6 kJ/mol (0.3% of the static energy). "], "spin": {"net_unpaired_electrons": "0", "about": "No other spin of the crystal's own molecule was calculated."}, "sublimation": [{"change": "Os(tfac)2(CO)2, crystal → Os(tfac)2(CO)2, gas", "static_energy_kJ_per_mol": {"rev-vdW-DF2": 106.2, "r²SCAN-D4": 104.7, "r²SCAN+rVV10": 122.0, "PBE0-D4": 99.5, "range": "22.5 kJ/mol, 21% of their mean size"}, "enthalpy_at_298_K_kJ_per_mol": {"rev-vdW-DF2": 101.3, "r²SCAN-D4": 99.9, "r²SCAN+rVV10": 117.2, "PBE0-D4": 94.6, "range": "22.6 kJ/mol, 22% of their mean size"}, "entropy_at_298_K_and_1_bar_J_per_mol_K": 238, "zero_point_change_kJ_per_mol": -2.7}], "vapour_pressure_over_the_crystal": {"°C": [25, 75, 125], "log10_Pa": {"r²SCAN-D4": [-0.1, 2.4, 4.3], "r²SCAN+rVV10": [-3.1, -0.2, 2.0], "PBE0-D4": [0.9, 3.2, 5.0]}, "K_at_which_it_is_133_Pa_(1_Torr)": {"rev-vdW-DF2": 346, "r²SCAN-D4": 341, "r²SCAN+rVV10": 401, "PBE0-D4": 323, "range": "78 K, 22% of their mean size"}}, "parts_of_the_first_static_energy_kJ_per_mol": {"parting_the_rigid_molecules_in_rev-vdW-DF2": 110.5, "their_relaxing_in_the_gas_in_rev-vdW-DF2": -4.3, "the_D4_term_of_r²SCAN-D4": 63.2, "the_D4_term_of_PBE0-D4": 106.8}, "in_rev-vdW-DF2": {"mean_bonds_Å": {"relaxed_crystal": {"Os–C": 1.873, "Os–O": 2.079}, "gas": {"Os–C": 1.876, "Os–O": 2.075}}, "crystal": {"density_g_per_cm3": 2.315, "short_contacts_between_molecules_Å": {"F···H": 2.25, "O···H": 2.38, "F···F": 2.75, "Os···C": 4.32}, "lowest_optical_modes_at_Γ_cm-1": "13 17 26 27 27 31 34 37 45 48 52 53", "space_group": "P-1", "hall_symbol": "-P 1", "cell_Å_and_degrees": [7.716, 9.225, 12.069, 73.218, 82.884, 74.761], "fractional_sites": "Os 0.8224 0.6472 0.8206; F 0.6688 0.2577 0.8052; F 0.4507 0.1360 0.8370; F 0.5788 0.1981 0.6623; F 0.8428 0.8231 0.3539; F 0.0312 0.8841 0.4446; F 0.0789 0.6449 0.4299; O 0.6466 0.5871 0.0638; O 0.0207 0.3060 0.8641; O 0.0448 0.7016 0.8625; O 0.5956 0.6195 0.7630; O 0.6823 0.8819 0.7827; O 0.9287 0.7128 0.6502; C 0.7198 0.6077 0.9723; C 0.9431 0.4369 0.8465; C 0.9115 0.9739 0.8431; C 0.6740 0.6981 0.5592; C 0.0538 0.8378 0.8649; C 0.5600 0.6489 0.6565; C 0.7456 0.9866 0.8040; C 0.8414 0.7247 0.5624; C 0.2338 0.8493 0.8913; C 0.3792 0.6306 0.6379; C 0.6112 0.1460 0.7779; C 0.9477 0.7707 0.4468; H 0.9396 0.0794 0.8521; H 0.6249 0.7169 0.4743; H 0.3067 0.7375 0.9457; H 0.2204 0.9435 0.9327; H 0.3156 0.8769 0.8096; H 0.3280 0.5557 0.7164; H 0.3843 0.5844 0.5628; H 0.2829 0.7458 0.6189"}, "gas": {"Os(tfac)2(CO)2": {"search": "The learned potential OrbMol-v2 relaxed 24 shaken starts, with any groups turned, and no other isomer tried. DFT relaxed the shape that it has in the crystal's start, and the potential's lowest. The second ended lower, by 0.3 kJ/mol.", "ligand_atoms_at_bonding_distance": "Os has 2 C and 4 O", "dipole_D": 0.31, "symmetry_within_0.3_Å": {"symmetry_number": 2, "is_chiral": true}, "lowest_modes_cm-1": "18 22 24 40 45 45 46 51 69 83 92 111", "structure_Å": "Os 0.128 0.860 -0.753; F 2.990 -2.826 1.951; F 2.917 -3.023 -0.234; F 1.118 -3.415 0.966; F -3.313 0.358 2.568; F -3.671 -1.746 2.053; F -1.800 -1.162 3.043; O 2.133 1.522 -2.941; O -1.398 3.414 -1.382; O 1.229 1.793 0.720; O -1.005 -0.289 -2.037; O 0.988 -0.988 -0.296; O -1.084 0.338 0.866; C 1.361 1.272 -2.105; C -0.809 2.438 -1.143; C 2.276 -0.198 1.583; C -2.484 -1.195 -0.364; C 1.977 1.185 1.569; C -1.959 -1.067 -1.672; C 1.787 -1.145 0.697; C -2.035 -0.521 0.761; C 2.544 2.067 2.644; C -2.523 -1.921 -2.771; C 2.211 -2.612 0.856; C -2.715 -0.778 2.112; H 2.941 -0.549 2.370; H -3.305 -1.895 -0.229; H 3.480 1.663 3.050; H 1.814 2.134 3.468; H 2.703 3.080 2.255; H -2.452 -1.395 -3.731; H -3.562 -2.211 -2.570; H -1.919 -2.842 -2.848"}}}, "run_times": ["r²SCAN single point on a molecule, to choose its spin, in VASP (33 atoms): 55 s on 16 vCPUs (AMD EPYC).", "rev-vdW-DF2 relaxation of a crystal and its cell in VASP (66 atoms): 2,003 s on 16 vCPUs (AMD EPYC).", "rev-vdW-DF2 force constants of a crystal by finite differences in VASP, 3 runs (132 atoms): 3,145 to 5,116 s each on 16 vCPUs (AMD EPYC, Intel Xeon).", "phonons and free energies from the force constants, in Phonopy (66 atoms): 4 s on 4 vCPUs (Intel Xeon).", "single points on a crystal, up to r²SCAN+rVV10, in VASP (66 atoms): 478 s on 16 vCPUs (AMD EPYC).", "single points on a crystal, up to PBE0, in VASP (66 atoms): 6,303 s on 16 vCPUs (AMD EPYC).", "rev-vdW-DF2 single point on a molecule in its crystal's shape, in VASP (33 atoms): 188 s on 16 vCPUs (AMD EPYC).", "a search of a molecule's shapes, with the learned potential OrbMol-v2 (33 atoms): 93 s on 8 vCPUs (AMD EPYC).", "rev-vdW-DF2 relaxation of a molecule in VASP, 2 runs (33 atoms): 2,185 to 3,129 s each on 16 vCPUs (AMD EPYC).", "rev-vdW-DF2 force constants of a molecule by finite differences in VASP, 2 runs (33 atoms): 2,028 to 2,291 s each on 16 vCPUs (AMD EPYC).", "single points on a molecule, up to r²SCAN+rVV10, in VASP (33 atoms): 349 s on 16 vCPUs (AMD EPYC).", "single points on a molecule, up to PBE0, in VASP (33 atoms): 304 s on 16 vCPUs (AMD EPYC)."]}